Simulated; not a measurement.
{"formula": "Na2Te", "space_group": "Fm-3m", "property": "the formation energy and the cohesive energy", "method": {"name": "the RPA on formation and cohesion, starting from the crystal as relaxed in r²SCAN+rVV10", "program": "VASP 6.6.1", "as_run": ["VASP calculated the energy by the RPA, with exact exchange, on r²SCAN's orbitals, for the structure that r²SCAN+rVV10 relaxed, and moved no atom."], "by_quantity": ["formation energy, cohesive energy: RPA"], "in_general": "Exact exchange plus correlation in the random-phase approximation (RPA), on r²SCAN's orbitals, for the relaxed crystal, its elements and most free atoms, without vibrations. It takes metals and magnets. In our tests it missed 41 measured formation enthalpies by 0.05 eV per atom on average, and r²SCAN by 0.07. Twelve light insulators' cohesive energies were 0.1 to 0.4 eV per atom below the measurements in Goldzak et al. (2022). VASP gives the exchange and correlation energies. In a second check, our DFT code repeats them for the crystal and most elements, but no free atom. Our own scripts combine and extrapolate runs with several cutoffs, k-meshes, boxes and frozen cores.", "caveats": ["The error is judged from the changes with the k-mesh and from tests against a second program. The cohesive energy's error also has an allowance for the free atoms, which is largest, and partly a guess, for an open d shell. Both errors leave out the RPA's own error.", "The RPA's orbitals, r²SCAN's and not PBEsol's, were chosen here partly because they matched measured energies and volumes slightly better, in tests that may have included this crystal.", "In our tests on seven salts of Na, the RPA's formation energies on r²SCAN's orbitals were lower in VASP than in a second program, by 0.02 to 0.04 eV per atom."]}, "notes": ["VASP calculated the energy by the RPA, with exact exchange, on r²SCAN's orbitals, for the structure that r²SCAN+rVV10 relaxed, and moved no atom.", "The error is judged from the changes with the k-mesh and from tests against a second program. The cohesive energy's error also has an allowance for the free atoms, which is largest, and partly a guess, for an open d shell. Both errors leave out the RPA's own error. Between two forms of one formula the elements cancel, which usually leaves an error of 0.01 to 0.025 eV per atom. The calculations went as far as 64 k-points for Na₂Te."], "structure": {"cell": {"a": 7.239}, "sites": [["Na", "8c", 0.25, 0.25, 0.25], ["Te", "4a", 0, 0, 0]], "relaxed_in": "r²SCAN+rVV10", "starting_structure": "a measured one from the Crystallography Open Database"}, "values": {"formation_energy_by_the_RPA_in_eV_per_atom": -1.16, "cohesive_energy_by_the_RPA_in_eV_per_atom": 2.57}, "notes_on_the_results": {"notes": ["Formation energy by the RPA: −1.16 ± 0.03 eV per atom, from bcc Na (space group Im-3m) and trigonal Te (space group P3_121), whose energies were found beforehand. Solid Na and Te are as r²SCAN+rVV10 relaxed them.", "r²SCAN+rVV10 itself gives a formation energy of −1.104 eV per atom.", "Cohesive energy by the RPA: 2.57 ± 0.05 eV per atom, from free atoms, without zero-point motion. For comparison, it gives 1.00 for bcc Na and 2.22 for trigonal Te, in eV per atom.", "r²SCAN+rVV10 itself gives a cohesive energy of 2.69 eV per atom. On the same structure as the RPA, exact exchange alone gives 1.8 eV per atom. All of these leave out spin–orbit coupling, which lowers a free atom of Te, whose shell is open. That alone would make a measured cohesive energy lower, by up to about 0.09 eV per atom."], "on_the_method": {"uncertainty_of_the_calculation": {"formation energy": "0.03 eV per atom", "cohesive energy": "0.05 eV per atom"}}}, "run_times": {"this_calculation": ["Choice of k-meshes: 2 s on 4 vCPUs (AMD EPYC).", "VASP, r²SCAN ground state, 3 runs (3 atoms): from 10 s (3×3×3 k-mesh) to 20 s (864 k-points) on 16 vCPUs, summing to 41 s.", "VASP, RPA@r²SCAN total energy with its ground state (3 atoms, 3×3×3 k-mesh, 460 eV cutoff, all bands, 307 eV response cutoff): 6.2 min on 32 vCPUs (Intel Xeon).", "VASP, EXX@r²SCAN energy with its ground state, 2 runs (3 atoms, 3×3×3 k-mesh): 18 to 24 s each on 16 vCPUs (AMD EPYC).", "VASP, RPA@r²SCAN total energy at reduced cutoffs with its ground state, 2 runs (3 atoms, 380 eV cutoff, bands to 220 eV, 150 eV response cutoff): 58 s (3×3×3 k-mesh) and 2.1 min (4×4×4 k-mesh) on 16 vCPUs.", "Together these used 4.5 vCPU-hours."]}}